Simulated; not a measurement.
{"formula": "Bi2Cu2O2SeS", "space_group": "P4mm", "property": "phonon spectrum", "method": {"name": "harmonic phonons by finite displacements in r²SCAN", "program": "The DFT code for the forces and phonopy 4.13 for the interpolation, with our own scripts for the force constants and sums", "known_error": "In our tests of r²SCAN on insulators without moments, the highest optical frequency at Γ, without any longitudinal shift, was typically 1.3% from the measured one (91 crystals) and the entropy at 298 K 1.2% (62), with nine in ten within about 6 and 4%, but one soft polar mode was 30% too low."}, "notes": ["The force constants are from frozen waves at 6 distinct wavevectors, on a superlattice that is at least 7 Å across.", "The LO–TO splitting is from Born charges and ε∞ found by perturbation theory with r²SCAN.", "The optical frequencies at Γ are without the shift of the longitudinal modes.", "The sums over the modes are given whether or not the crystal survives to each temperature, and leave out anharmonicity and thermal expansion.", "An instability between the calculated wavevectors could be missed, as could a weak one to a uniform strain.", "The Debye temperature is that of a Debye spectrum with the same mean frequency, and can lie far from the usual one, which rests on the sound waves.", "The dispersion's lines are in the reciprocal axes of the conventional cell, and run from Γ up to the wave that doubles the primitive cell. A point with * is interpolated, which is least sure for the lowest branches, and can make a real mode imaginary. At ζ = 0 the longitudinal modes have their shift for that direction. On a superlattice under 10 Å across, a low mode with * can be off by half or more, as one was in our test of HfVGe. Here the interpolation may well make the lowest modes too soft.", "A negative frequency is an imaginary one.", "Wavevectors q are in the reciprocal axes of the conventional cell.", "The vibrations are calculated without spin–orbit coupling, which can shift them with such heavy atoms.", "The remaining notes are on the crystal's structure and ground state.", "The ground state's two gaps alone don't show whether spin–orbit coupling has inverted the bands.", "r²SCAN puts Cu's and Ag's filled d levels too high, so such a compound's gap is typically 0.6 to 1.1 eV too narrow, and can close.", "With spin–orbit coupling a gap in r²SCAN is usually too narrow, unless the bands are inverted, so it needn't be nearer the real one than the gap without."], "caution": "Some of these results are doubtful; see the notes after them.", "structure": {"cell": {"a": 3.891, "c": 8.831}, "sites": [["Bi", "1a", 0, 0, 0], ["Bi", "1b", 0.5, 0.5, 0.2859], ["Cu", "2c", 0.5, 0, 0.6604], ["O", "2c", 0.5, 0, 0.1394], ["Se", "1a", 0, 0, 0.4735], ["S", "1b", 0.5, 0.5, 0.8097]], "relaxed_in": "r²SCAN", "starting_structure": "a calculated one from the Open Quantum Materials Database"}, "values": {"has_imaginary_modes": false, "highest_frequency_cm-1": 505, "optical_frequencies_at_gamma_cm-1": [40, 40, 62, 62, 75, 75, 81, 86, 86, 94, 138, 157, 205, 205, 235, 265, 265, 360, 424, 430, 430], "highest_longitudinal_frequency_at_gamma_cm-1": 504, "frequencies_at_zone_boundary_cm-1": {"Z": [21, 21, 43, 43, 56, 58, 58, 75, 76, 76, 95, 97, 97, 155, 172, 205, 205, 254, 265, 265, 359, 430, 430, 505], "R": [52, 54, 58, 60, 63, 68, 74, 78, 82, 98, 114, 132, 136, 152, 154, 212, 242, 255, 331, 353, 362, 377, 388, 419], "X": [53, 54, 58, 62, 63, 68, 71, 77, 79, 98, 115, 136, 137, 149, 150, 214, 240, 254, 329, 353, 362, 377, 387, 417], "A": [59, 65, 65, 71, 73, 73, 75, 94, 95, 101, 148, 148, 153, 153, 158, 230, 248, 251, 254, 254, 283, 283, 458, 486], "M": [59, 67, 67, 70, 70, 72, 75, 94, 95, 103, 147, 147, 154, 154, 159, 230, 249, 254, 255, 255, 283, 283, 461, 489]}, "dispersion_cm-1": {"(ζ, 0, 0)": {"ζ = 0": [0, 0, 0, 40, 55, 62, 66, 75, 76, 81, 86, 94, 129, 138, 157, 205, 225, 235, 265, 360, 368, 424, 430, 430], "ζ = 1/8*": [7, 22, 44, 46, 60, 63, 68, 74, 78, 90, 91, 92, 133, 141, 152, 207, 227, 237, 275, 357, 375, 410, 427, 427], "ζ = 1/4*": [24, 37, 52, 63, 64, 71, 73, 79, 81, 93, 101, 113, 138, 141, 148, 211, 231, 244, 300, 349, 377, 389, 416, 421], "ζ = 3/8*": [43, 46, 59, 60, 65, 70, 72, 79, 86, 97, 111, 129, 137, 145, 151, 213, 237, 251, 335, 336, 358, 388, 398, 418], "ζ = 1/2": [53, 54, 58, 62, 63, 68, 71, 77, 79, 98, 115, 136, 137, 149, 150, 214, 240, 254, 329, 353, 362, 377, 387, 417]}, "(ζ, ζ, 0)": {"ζ = 0": [0, 0, 0, 40, 55, 62, 66, 75, 76, 81, 86, 94, 129, 138, 157, 205, 225, 235, 265, 360, 368, 424, 430, 430], "ζ = 1/8*": [-13, 30, 47, 55, 64, 68, 70, 79, 82, 86, 92, 111, 135, 143, 148, 212, 228, 237, 261, 354, 392, 399, 410, 437], "ζ = 1/4*": [13, 46, 61, 65, 66, 74, 88, 91, 97, 100, 116, 130, 137, 143, 150, 230, 240, 245, 251, 331, 343, 355, 433, 457], "ζ = 3/8*": [47, 58, 63, 68, 69, 74, 87, 94, 98, 100, 141, 145, 147, 149, 156, 240, 248, 248, 255, 283, 299, 299, 454, 480], "ζ = 1/2": [59, 67, 67, 70, 70, 72, 75, 94, 95, 103, 147, 147, 154, 154, 159, 230, 249, 254, 255, 255, 283, 283, 461, 489]}, "(0, 0, ζ)": {"ζ = 0": [0, 0, 0, 40, 40, 62, 62, 75, 75, 86, 86, 94, 97, 155, 170, 205, 205, 254, 265, 265, 360, 430, 430, 504], "ζ = 1/8*": [8, 8, 17, 41, 41, 62, 62, 75, 75, 88, 88, 94, 95, 155, 171, 205, 205, 254, 265, 265, 360, 430, 430, 504], "ζ = 1/4*": [15, 15, 33, 42, 42, 60, 60, 76, 76, 89, 92, 92, 95, 155, 171, 205, 205, 254, 265, 265, 360, 430, 430, 505], "ζ = 3/8*": [19, 19, 43, 43, 48, 59, 59, 76, 76, 81, 95, 95, 95, 155, 172, 205, 205, 254, 265, 265, 359, 430, 430, 505], "ζ = 1/2": [21, 21, 43, 43, 56, 58, 58, 75, 76, 76, 95, 97, 97, 155, 172, 205, 205, 254, 265, 265, 359, 430, 430, 505]}}, "density_of_states": {"bin_width_cm-1": 40, "percent_of_modes": [3, 25, 16, 17, 0, 6, 9, 4, 6, 3, 5, 3, 0]}, "mean_frequency_cm-1": 177, "mean_frequency_by_element_cm-1": {"Bi": 90, "Cu": 91, "O": 357, "Se": 126, "S": 217}, "debye_temperature_of_the_mean_frequency_K": 341, "widest_gap_cm-1": 33, "branch_groups": [{"branches": 15, "range_cm-1": [0, 172], "kinetic_energy_percent": {"Bi": 39, "Cu": 38, "Se": 19}}, {"branches": 9, "range_cm-1": [205, 505], "kinetic_energy_percent": {"O": 66, "S": 28}}], "zero_point_energy_meV_per_atom": 33.0, "vibrational_free_energy_meV_per_atom": {"50 K": 32, "100 K": 26, "200 K": 4, "298 K": -29, "600 K": -172, "1000 K": -421}, "vibrational_entropy_J_per_K_mol_atoms": {"50 K": 6.1, "100 K": 14.8, "200 K": 27.7, "298 K": 36.5, "600 K": 53.2, "1000 K": 65.7}, "isochoric_heat_capacity_J_per_K_mol_atoms": {"50 K": 9.4, "100 K": 15.7, "200 K": 21.1, "298 K": 22.9, "600 K": 24.4, "1000 K": 24.7}, "isochoric_specific_heat_at_298_K_J_per_g_K": 0.267, "mean_on_site_force_constant_N_per_m": {"Bi": 132, "Cu": 39, "O": 125, "Se": 82, "S": 97}, "rms_displacement_along_one_axis_at_298_K_Å": null, "rms_displacement_along_one_axis_at_0_K_Å": null, "rms_displacement_by_axis_at_298_K_Å": null}, "ground_state": {"method": "r²SCAN", "program": "dft", "energy_above_hull_meV_per_atom": 0, "magnetic_order": "none"}, "notes_on_the_results": {"notes": ["No mode is imaginary at the wavevectors that were calculated. Between them the interpolation dips to 14i cm⁻¹ in a few modes, which is probably its own error. Calculated directly at q = (1/6, 1/6, 0), where it gave 14i, the lowest mode is 34 cm⁻¹.", "The zone's boundary is listed only where a wave doubles the cell. The softest mode there has 92% of its kinetic energy on Bi, and moves the atoms mostly perpendicular to c. Bi moves furthest.", "The displacements are unsettled and may be far off, and the sums at 50 to 200 K are less sure than the rest, since they rest on the longest waves, which the interpolation makes too soft."]}, "run_times": {"this_property": ["r²SCAN single point, 2 runs (8 atoms): 21 s (432 k-points) and 25 s (512 k-points) on 4 vCPUs (AMD EPYC).", "r²SCAN single point, 49 runs: from 16 s (8 atoms, 512 k-points) to 3.2 min (48 atoms, 72 k-points) on 16 vCPUs (AMD EPYC), summing to 39 min.", "r²SCAN DFPT permittivity and Born charges with their ground state (8 atoms, 294 k-points, further k-points of its own for the field's response): 24 s on 16 vCPUs (AMD EPYC).", "phonopy, phonon spectrum and thermal properties from given force constants (8 atoms): 3 s on 4 vCPUs (AMD EPYC).", "phonopy, phonon density of states from given force constants (8 atoms): 2 s on 4 vCPUs (AMD EPYC).", "phonopy, phonon dispersion from given force constants (8 atoms): 2 s on 4 vCPUs (AMD EPYC).", "Together these used 11 vCPU-hours."]}}